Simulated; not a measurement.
{"property": "migration barrier of a dopant or an impurity", "host": "SiC", "host_structure": "3C", "guest": "Ta", "defect": "interstitial Ta", "charge": 4, "unpaired_electrons": 1, "choice_of_charge": "A rough first look in r²SCAN tried the charges +4, +3, +2, +1 and 0. This one was taken as the lowest of those over part of the gap. It needn't be the stable one at a given Fermi level.", "definition": "The highest point of the lowest path that was found on which the guest can travel without end in at least one direction, counted from the defect's lowest form (a form is a relaxed local minimum), at a fixed charge and spin. As for diffusion in equilibrium, the path needn't pass through that form, though a guest that starts there has to get out of it first. The guest may take a host atom's site while that atom stays beside it (within 3.3 Å for the lowest form, unless the path has a lower one, and about 4.7 Å on the way, or 0.3 Å more in the larger cell). It leaves out the energy to form the defect, and any trapping at others.", "method": "Plane-wave PAW DFT in our DFT code, on the host's r²SCAN lattice, with the supercell fixed and all atoms free. Forms were relaxed from many starts and joined by climbing-image elastic bands, in r²SCAN at 420 eV, in 128 sites with one mean-value k-point. The search then went on from its low forms and hops in 250 sites with one mean-value k-point. In all it took 88 relaxations and 69 bands in r²SCAN. r²SCAN's barrier is from single points on the deciding structures, at 520 eV with 2×2×2 k-points. HSE06's adds to each of those the change from r²SCAN to HSE06 in the 128-site cell, where both relaxed the forms and the bands. HSE06 had no search of its own. The number of unpaired electrons was held, and a path on which it changes could be lower. A charged cell has a uniform background, and no correction, which would nearly cancel in a barrier. There is no zero-point, thermal, spin–orbit or added dispersion term.", "known_errors": "Against measured barriers of interstitials, r²SCAN missed 13 in covalent semiconductors, mostly silicon, by 0.11 eV on average (at worst 0.75 too low); 5 of H, Li and He in TiO₂, SnO₂ and In₂O₃ by 0.42 eV on average (at worst 1.15 too low); and 10 loosely measured ones, most in nitrides, by 0.43 eV on average (at worst 1.15 too low). HSE06 did about as well. None was of a halogen or in HfO₂, ZrO₂ or Al₂O₃, and a measured barrier can include trapping or be along a harder direction. The search can miss a lower form or path. A second one, with other random starts and twice the effort, moved 3 of 97 barriers by over 0.1 eV. VASP, on the same structures, came within 0.02 eV of 18 r²SCAN barriers of closed-shell defects in hosts with a gap, on average, and 0.11 at worst.", "migration_barrier_eV": {"r2SCAN": 2.41, "HSE06": 2.45}, "r2SCAN_barrier_is_for_travel": "in all three dimensions", "directions": {"about": "These are r²SCAN's as relaxed, and those by extent count from form A. Directions and planes are in the conventional cell, and stand for their equivalents, which together may span more dimensions than one path does. All but the lowest had a lighter search, and so are upper bounds.", "r2SCAN_barriers_by_extent_of_travel_eV": {"in all three dimensions": 2.39}, "if_it_never_rests_on_a_host_site": {"r2SCAN_barrier_eV": 2.62, "from_a_form_whose_r2SCAN_energy_is_eV": 0.64, "which_is": "Ta between the sites. Nearest to the guest are 4 C at 1.95 to 2.03 Å."}}, "path": {"about": "Structures and energies here are r²SCAN's as relaxed, before the final single points, and energies count from form A. A letter stands for all of a form's copies by symmetry, and a hop may be taken either way. Up to five of the lowest forms are listed, with those on the path. Other atoms than those named may lie well off their sites.", "forms": {"A": {"r2SCAN_energy_eV": 0.0, "is": "Ta on a site of Si, with a displaced Si atom 2.5 Å from it. Nearest to the guest are 2 C at 1.97 to 1.98 Å, 2 C at 2.18 to 2.19 Å and 1 Si at 2.46 Å."}, "B": {"r2SCAN_energy_eV": 0.64, "is": "Ta between the sites. Nearest to the guest are 4 C at 1.95 to 2.03 Å."}, "C": {"r2SCAN_energy_eV": 1.71, "is": "Ta between the sites. Nearest to the guest are 1 C at 1.88 Å, 4 C at 2.22 to 2.30 Å and 2 Si at 2.27 to 2.30 Å."}}, "hops": [{"hop": 1, "between": ["C", "A"], "largest_moves": "Si by 1.8 Å and Ta by 1.5 Å", "r2SCAN_energies_along_it_eV": [1.74, 1.73, 2.39, 1.86, 1.12, 0.32, -0.01], "is_the_highest": true, "its_moments_or_occupations_change_on_the_way": true}], "a_sequence_of_hops_that_repeats": [1, 1], "at_the_highest_saddle": "Nearest to the guest are 3 C at 1.91 to 2.19 Å and 2 Si at 2.34 to 2.37 Å."}, "r2SCAN_as_relaxed_by_sites_in_the_supercell_eV": {"128": 2.49, "250": 2.39, "128, for the larger cell's form and saddle": 2.6}, "structures": {"about": "The cells are the host's r²SCAN ones. The atoms are those within 4.5 Å of the guest, in Å from it, as r²SCAN relaxed them. The saddle needn't lie beside the lowest form.", "space_group": "F-43m (216)", "conventional_cell_ang": [[4.356, 0.0, 0.0], [0.0, 4.356, 0.0], [0.0, 0.0, 4.356]], "supercell_ang": [[0.0, 10.891, 10.891], [10.891, 0.0, 10.891], [10.891, 10.891, 0.0]], "lowest_form": ["Ta 0.00 0.00 0.00", "C 1.22 -0.95 -1.23", "C -1.23 -0.95 1.22", "C 1.11 1.50 1.12", "C -1.13 1.50 -1.12", "Si -0.01 2.46 0.00", "Si 2.23 -1.96 0.00", "Si -0.01 -1.96 2.24", "Si -0.01 -1.96 -2.24", "Si -2.25 -1.96 0.00", "Si 2.21 0.26 2.22", "Si -2.23 0.26 -2.22", "Si 2.22 0.28 -2.23", "Si -2.24 0.27 2.23", "C 1.08 -2.98 1.09", "C -1.10 -2.98 -1.09", "Si 2.39 2.49 0.01", "Si 0.00 2.49 2.40", "Si -0.02 2.49 -2.40", "Si -2.41 2.49 -0.01", "C 3.26 -0.80 1.08", "C 1.07 -0.80 3.26", "C -1.09 -0.80 -3.27", "C -3.27 -0.80 -1.08", "C 3.29 1.36 -1.10", "C 1.09 1.36 -3.30", "C -1.11 1.36 3.29", "C -3.31 1.36 1.10", "C 1.05 3.52 -1.06", "C -1.06 3.52 1.05", "Si -0.01 -4.09 0.00", "Si 4.38 0.27 0.00", "Si 0.00 0.27 4.39", "Si -0.01 0.27 -4.39", "Si -4.40 0.27 0.00"], "highest_saddle": ["Ta 0.00 0.00 0.00", "C 0.38 -0.41 -1.83", "C 0.26 1.96 0.67", "C -2.05 -0.38 0.69", "Si 1.60 -1.62 -0.55", "Si -2.01 1.23 -0.21", "C 2.39 -0.27 0.56", "C 0.25 -2.41 0.55", "Si 1.43 0.87 1.84", "Si -0.87 -1.49 1.84", "C 0.24 -0.28 2.77", "Si 1.40 0.82 -2.78", "Si -0.86 -1.43 -2.78", "Si 1.34 3.00 -0.53", "C -2.11 2.06 -1.74", "Si -3.09 -1.46 -0.55", "C 2.41 1.89 -1.61", "C -1.93 -2.46 -1.61", "Si -0.86 3.04 1.72", "Si 3.53 0.83 -0.54", "Si -3.10 0.79 1.87", "Si -0.86 -3.57 -0.54", "C -1.94 1.90 2.79", "C 2.53 -2.56 -1.70", "Si -0.85 0.82 3.89", "Si 3.53 -1.39 1.69", "Si -0.83 3.01 -2.73", "Si 1.37 -3.57 1.69", "C 2.48 1.94 2.81", "Si -3.08 0.81 -2.78", "C 0.25 1.89 -3.80", "C -1.97 -2.52 2.81", "C -1.93 -0.27 -3.80", "Si 1.36 -1.39 3.88", "C 0.24 4.07 -1.60", "C -3.97 1.86 0.52", "C -4.10 -0.29 -1.62", "C 2.43 -2.46 2.76"]}, "warnings_in_any_run_including_those_set_aside": {"cutoff_below_recommended": "The cutoff of 420 eV is below the recommended 500 eV.", "changed_spin": "The magnetic moment of an atom or the cell changed by 0.1 Bohr magnetons between two SCF runs.", "changed_orbitals": "An atom's p, d or f electrons moved to other orbitals or atoms between two SCF runs.", "lost_moment": "An atom or the cell lost its initial magnetic moment.", "neb_electronic_states": "The barrier may be based on energies from two different electronic states.", "neb_end_point": "The first end point has a residual force of 0.0775 eV/Å, so the barrier from this end point is underestimated.", "barrier_in_doubt": "The path is highest at an end point, so it has no barrier, to the accuracy of force_tolerance."}, "run_times": ["a first look at one charge, with several r²SCAN relaxations side by side, in our DFT code (129 atoms): 305 s on 16 vCPUs (AMD EPYC).", "a stretch of the search, which is many r²SCAN relaxations and elastic bands, in our DFT code, 4 runs (129 to 251 atoms): 2,973 to 6,368 s each on 16 vCPUs (AMD EPYC).", "r²SCAN single point, in our DFT code, 2 runs (129 atoms): 18 s each on 16 vCPUs (AMD EPYC).", "r²SCAN single point, at the higher cutoff and on the finer mesh, in our DFT code, 2 runs (251 atoms): 192 to 239 s each on 16 vCPUs (AMD EPYC).", "relaxations in r²SCAN and then in HSE06, in our DFT code (129 atoms): 206 s on 16 vCPUs (AMD EPYC).", "elastic bands in r²SCAN and then in HSE06, with their ends' relaxations, in our DFT code (129 atoms): 1,170 s on 16 vCPUs (AMD EPYC).", "HSE06 single point, in our DFT code (129 atoms): 116 s on 16 vCPUs (AMD EPYC)."]}